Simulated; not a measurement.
{"property": "formation energy and charge levels of a defect in a 2D semiconductor or insulator", "host": "monolayer InSe (GaSe type)", "formula": "InSe", "defect": "an interstitial of N inside the layer", "symbol": "N_i", "series": ["Interstitials in monolayer InSe, with what is put in changing", "Monolayers with N as an interstitial, with the host changing"], "method": "Plane-wave PAW DFT in our DFT code, on a free-standing monolayer that repeats only in its plane, with no symmetry and no vibrations. r²SCAN+rVV10 made 115 rough relaxations in a cell of 36 sites at one k-point, from different sites, remade bonds, random moves and net spins, and from the lowest neutral shapes among 120 relaxations in the learned potential PET-MAD and in another. r²SCAN+rVV10 relaxed the lowest few at each charge in the main cell of 144 sites at Γ, and HSE06, which has no dispersion here, relaxed the lowest few of those, and each charge's shape at the next. r²SCAN+rVV10 also tried HSE06's lowest. rev-vdW-DF2 relaxed only r²SCAN+rVV10's lowest, or failing that HSE06's. Each of these three functionals has its own lattice, which is held. Forces were brought under 0.025 eV/Å. The charges from −2 to +2 were tried. The screened hybrid is a single point on HSE06's structure. It is r²SCAN with a share of exact exchange that follows the sheet's calculated screening, from 14% at short range to 100% at long range. Spin–orbit coupling is only in the values that name it, which are single points with any moment along the normal. Each listed charge's lowest state in the main cell was tested by our DFT code's search for lower electronic states. A charged cell is corrected to a lone defect by our own form of the dielectric-slab correction (after Komsa and others, Phys. Rev. X 4, 031044), with r²SCAN+rVV10's static polarisabilities and the far atoms' potentials.", "lab_check_and_known_error": "This kind missed its lab check for levels, sites and ionisation energies, and passed it for the type of doping. The levels were measured by tunnelling in Mo and W dichalcogenides on substrates, while these sheets are free, and are themselves uncertain by 0.1 to 0.35 eV. With spin–orbit shifts added, HSE06's one-electron levels missed 21 measured depths by 0.30 eV on average (14% of the gap, against a mark of 10%), mostly by being shallower, and ordered 87% of clearly different pairs rightly. Its charge transition levels missed 12 by 0.29 eV (15%), the screened hybrid's by 0.27 (14%), and both ordered only 55% rightly. HSE06 had the measured type of doping in 24 of 26 cases, and the site, shape or spin in 10 of 14, some of them measured on thicker crystals, and two hosts' ionisation energies missed by 3% on average. Before doubtful measurements were set aside those were 25 of 29, 10 of 15 and, for three hosts, 6%. No formation energy was checked against a measurement. In r²SCAN+rVV10, and mostly in Mo and W dichalcogenides, a cell about twice as large moved formation energies and levels by 0.02 eV on average (under 1% of the mean energy or gap), though a shallow carrier's can move by 0.2. In that functional VASP repeated 49 formation energies to 0.02 eV on average (0.7% of their mean size), and 99 levels to under 0.01 eV (0.3% of the gap). In 59 cases from across this kind, a search with three times the starts found an HSE06 state that was over 0.1 eV lower (4% of a typical gap) at 10 of 195 charges, by up to 0.85 eV, though at none in a Mo or W dichalcogenide.", "definitions": "A defect counts as named while its guests stay near their sites and no other atom leaves its own by most of a bond. Other defects of the same atoms, such as swaps, weren't searched in full. Charge transition levels are thermodynamic, between the lowest shapes and spins found at each charge, and include the weakly screened energy of charging a sheet in vacuum. Of the band gaps, only the screened hybrid's and G₀W₀'s have that energy too, so a level just beyond another method's edge (a negative depth) can be inside a free sheet's gap. The screened hybrid's depths can be a few tenths of an eV too large, as its gap is mostly wider than G₀W₀'s and lacks spin–orbit coupling. A substrate or a dielectric would narrow the gap, and make donors and acceptors shallower. A carrier spreads over the cell if its mean weight on the outer half of the atoms is over 60% of that on all. A charge that is only such a carrier isn't counted, and a method that doesn't hold a charge has no value for its levels. A defect that is positive at mid-gap acts as a donor, and one that is negative as an acceptor, while a neutral one may still be a deep trap. There two charges are given where a level lies within 0.1 eV, and a neutral defect's spread carrier counts as given up. The screening length is 2π times the in-plane polarisability. One-electron levels are Kohn–Sham eigenvalues above that method's valence band, aligned by the far atoms with no charge correction. They're among the ten bands on either side of the last filled one, less those that spread over the cell. Without spin or spin–orbit coupling each holds two electrons. HSE06's solid reservoirs have r²SCAN+rVV10's cells, which are scaled to its own minimum unless they hold layers, chains or molecules. In a limit that is rich in one of the host's elements, the monolayer sets the other's, and no further compound is considered. A method in which the monolayer is unstable against its elements has no such limits. Heights count from the bent sheet, and nearest atoms are in Å from the defect's middle, with z along the normal. Moments are Hirshfeld's. A small v is a vacancy.", "notes": ["At the charge +2, r²SCAN+rVV10 didn't hold a further hole at the defect.", "In r²SCAN+rVV10 the level to the charge -2 lies well inside the conduction band, and isn't listed."], "host_values": {"lattice_constants_Å": {"HSE06": [4.039], "r²SCAN+rVV10": [4.007], "rev-vdW-DF2": [4.049]}, "bonds_in_HSE06_Å": {"In–Se": [2.65], "In–In": [2.8]}, "band_gap_eV": {"HSE06": 2.27, "screened hybrid": 3.18, "r²SCAN+rVV10": 2.07, "rev-vdW-DF2": 1.46, "r²SCAN+rVV10 with spin–orbit coupling": 2.05, "G₀W₀ from r²SCAN, on HSE06's structure": 3.02}, "valence_band_from_the_vacuum_eV": {"HSE06": -6.43, "screened hybrid": -6.95, "r²SCAN+rVV10": -6.27, "rev-vdW-DF2": -6.16, "r²SCAN+rVV10 with spin–orbit coupling": -6.24}, "static_screening_length_in_r²SCAN+rVV10_Å": 40.1, "carriers_trapped_by_the_perfect_sheet": {"about": "In the same cells and methods, the sheet with no defect was searched for a pair of holes or of electrons that traps itself, from joined atoms and broken bonds, and in HSE06 for a single carrier, from a few distortions. A positive depth means that they are lower trapped than in the band, and a negative one that the state is metastable. No barrier to trapping was calculated, and none of this was checked against a measurement.", "states": [{"carriers": "a hole", "structure_in_HSE06": "No bond is made or broken. The largest moment is 0.09 μB, on Se.", "transition": "(+1/0)", "above_the_valence_band_eV": {"HSE06": -0.24, "screened hybrid": 0.2}}, {"carriers": "two holes", "structure_in_HSE06": "One In lies 1.09 Å outwards from a site of In, with 3 Se at 2.52 Å. One In lies 1.09 Å outwards from a site of In, with 3 Se at 2.52 Å. Those two sites are 2.80 Å apart, one above the other.", "transition": "(+2/0)", "above_the_valence_band_eV": {"HSE06": -0.41, "screened hybrid": -0.05, "r²SCAN+rVV10": -0.74}}]}, "formation_energy_eV_per_formula_unit": {"HSE06": -1.29, "r²SCAN+rVV10": -1.2, "rev-vdW-DF2": -0.89}}, "formation_energy_when_neutral_eV": {"from N₂ gas": {"HSE06": 2.84, "r²SCAN+rVV10": 2.51, "rev-vdW-DF2": 2.68}}, "energy_released_as_the_free_neutral_atom_joins_the_sheet_eV": {"HSE06": 2.06, "r²SCAN+rVV10": 2.28, "rev-vdW-DF2": 2.47}, "charge_with_the_Fermi_level_at_mid_gap": {"HSE06": "0", "screened hybrid": "0", "r²SCAN+rVV10": "0 or -1", "rev-vdW-DF2": "0 or -1"}, "charges_stable_within_the_gap": {"HSE06": [1, 0, -1], "screened hybrid": [1, 0, -1]}, "charge_transition_levels": [{"transition": "(+1/0)", "from_the_vacuum_eV": {"HSE06": -5.95, "screened hybrid": -6.19, "r²SCAN+rVV10": -6.12, "rev-vdW-DF2": -5.86, "r²SCAN+rVV10 with spin–orbit coupling": -6.12}, "above_the_valence_band_eV": {"HSE06": 0.49, "screened hybrid": 0.76, "r²SCAN+rVV10": 0.14, "rev-vdW-DF2": 0.29, "r²SCAN+rVV10 with spin–orbit coupling": 0.12}, "below_the_conduction_band_eV": {"HSE06": 1.78, "screened hybrid": 2.42, "r²SCAN+rVV10": 1.93, "rev-vdW-DF2": 1.17, "r²SCAN+rVV10 with spin–orbit coupling": 1.93}}, {"transition": "(0/-1)", "from_the_vacuum_eV": {"HSE06": -5.12, "screened hybrid": -5.15, "r²SCAN+rVV10": -5.26, "rev-vdW-DF2": -5.43, "r²SCAN+rVV10 with spin–orbit coupling": -5.25}, "above_the_valence_band_eV": {"HSE06": 1.31, "screened hybrid": 1.79, "r²SCAN+rVV10": 1.01, "rev-vdW-DF2": 0.73, "r²SCAN+rVV10 with spin–orbit coupling": 0.99}, "below_the_conduction_band_eV": {"HSE06": 0.96, "screened hybrid": 1.39, "r²SCAN+rVV10": 1.06, "rev-vdW-DF2": 0.73, "r²SCAN+rVV10 with spin–orbit coupling": 1.06}}], "agreement_of_the_methods": "HSE06, r²SCAN+rVV10 and rev-vdW-DF2 agree on the sign of the formation energy from the elements, and span 0.33 eV, or 12% of the largest. HSE06, screened hybrid, r²SCAN+rVV10 and rev-vdW-DF2 agree on its charge at mid-gap, though a level lies close to there. From the vacuum, the 4 functionals' (+1/0) levels span 0.33 eV, or 15% of HSE06's gap. From the vacuum, the 4 functionals' (0/-1) levels span 0.31 eV, or 14% of HSE06's gap.", "states": [{"charge": 1, "method": "HSE06", "net_spin_μB": 0, "structure": "One N lies 0.57 Å from the sheet's middle plane, with 1 Se at 1.87 Å and 2 In at 2.06 and 2.08 Å. Of the host's atoms, these have drawn apart: In–In from 2.80 to 3.77 Å. The sheet bends by 0.3 Å across the cell.", "Bader_charges_e": ["N -1.37"], "one_electron_levels_in_the_gap_eV": {"HSE06": [], "r²SCAN+rVV10 with spin–orbit coupling": ["1.94 (×2): empty"]}, "charge_correction_eV": 0.69, "nearest_atoms": ["N 0.00 0.00 0.55", "Se 0.14 1.48 1.70", "In 0.11 -1.29 2.16", "In 0.14 -0.37 -1.49", "In -2.08 2.91 1.12", "In 2.37 2.89 1.09", "Se -2.13 -2.07 3.00", "Se 0.14 1.83 -2.86", "Se 2.39 -2.04 2.95", "Se -1.82 -1.82 -2.47", "In -3.90 -0.70 1.45"], "next_states_found": [{"higher_by_eV": {"HSE06": 0.36}, "net_spin_μB": 0, "structure": "One N lies in the sheet's middle plane, in a hollow, with 4 In at 2.27 Å. Of the host's atoms, these have drawn together: In–In from 4.04 to 3.12 Å and In–In from 4.04 to 3.13 Å. Of the host's atoms, these have drawn apart: In–In from 2.80 to 3.29 Å (×2)."}, {"higher_by_eV": {"HSE06": 0.64}, "net_spin_μB": 2, "structure": "One N lies in the sheet's middle plane, bridging two atoms, with 2 In at 2.10 Å. Of the host's atoms, these have drawn apart: In–In from 2.80 to 3.78 Å."}]}, {"charge": 0, "method": "HSE06", "net_spin_μB": 1, "structure": "One N lies in the sheet's middle plane, bridging two atoms, with 2 In at 2.08 Å. Of the host's atoms, these have drawn apart: In–In from 2.80 to 3.79 Å.", "largest_moments_μB": ["N 0.84"], "Bader_charges_e": ["N -1.10"], "one_electron_levels_in_the_gap_eV": {"HSE06": ["0.04: up, filled, 65% on Se, 34% on In", "0.06: down, filled, 62% on Se, 34% on In, 5% on N", "2.11: down, empty, 65% on N, 19% on Se, 15% on In"], "r²SCAN+rVV10 with spin–orbit coupling": ["0.05: filled", "0.08: filled", "1.38: empty"]}, "nearest_atoms": ["N 0.00 0.00 0.00", "In 0.74 -0.43 1.89", "In 0.74 -0.43 -1.90", "In -1.10 2.98 -1.40", "In -3.13 -0.54 -1.40", "In -1.10 2.98 1.39", "In -3.13 -0.54 1.39", "Se 0.88 2.00 -2.88", "Se -1.29 -1.76 -2.88", "Se 0.88 2.00 2.88", "Se -1.29 -1.76 2.88"], "next_states_found": [{"higher_by_eV": {"HSE06": 1.4}, "net_spin_μB": 1, "structure": "One N lies 0.57 Å from the sheet's middle plane, with 1 Se at 1.87 Å and 2 In at 2.08 Å. Of the host's atoms, these have drawn apart: In–In from 2.80 to 3.78 Å. The sheet bends by 0.3 Å across the cell."}]}, {"charge": -1, "method": "HSE06", "net_spin_μB": 0, "structure": "One N lies 0.41 Å from the sheet's middle plane, with 4 In at 2.08, 2.10 and 2.37 (×2) Å. Of the host's atoms, these have drawn apart: In–In from 2.80 to 3.56 Å. The sheet bends by 0.2 Å across the cell.", "Bader_charges_e": ["N -1.52"], "one_electron_levels_in_the_gap_eV": {"HSE06": ["0.30: filled, 62% on Se, 33% on In, 5% on N", "0.35: filled, 55% on Se, 30% on In, 15% on N"], "r²SCAN+rVV10 with spin–orbit coupling": ["0.34 (×2): filled", "0.44 (×2): filled"]}, "charge_correction_eV": 0.67, "nearest_atoms": ["N 0.00 0.00 -0.49", "In 0.80 -0.46 1.37", "In 1.09 -0.63 -2.17", "In -2.17 -0.71 -1.11", "In -0.47 2.24 -1.11", "Se -0.92 -2.08 -3.07", "Se 1.34 1.84 -3.07", "Se -2.64 1.52 -2.47", "In -0.76 2.90 1.57", "In -2.89 -0.80 1.57", "Se 1.28 1.69 2.81", "Se -0.83 -1.96 2.81"], "next_states_found": [{"higher_by_eV": {"HSE06": 0.36}, "net_spin_μB": 0, "structure": "One N lies in the sheet's middle plane, bridging two atoms, with 2 In at 2.03 Å. Of the host's atoms, these have drawn apart: In–In from 2.80 to 3.44 Å."}]}], "lowest_neutral_shapes_of_the_search": [{"method": "r²SCAN+rVV10, roughly, in the small cell", "above_the_lowest_eV": 0.0, "net_spin_μB": 1, "structure": "One N lies in the sheet's middle plane, bridging two atoms, with 2 In at 2.09 Å. Of the host's atoms, these have drawn apart: In–In from 2.78 to 3.75 Å."}, {"method": "r²SCAN+rVV10, roughly, in the small cell", "above_the_lowest_eV": 0.12, "net_spin_μB": 1, "structure": "One N lies 0.23 Å from the sheet's middle plane, in a hollow, with 3 In at 2.10 (×2) and 2.34 Å. Of the host's atoms, these have drawn apart: In–In from 2.78 to 3.61 Å."}, {"method": "r²SCAN+rVV10, roughly, in the small cell", "above_the_lowest_eV": 0.16, "net_spin_μB": 1, "structure": "One N lies 0.37 Å from the sheet's middle plane, in a hollow, with 3 In at 2.10, 2.13 and 2.27 Å. Of the host's atoms, these have drawn apart: In–In from 2.78 to 3.56 Å."}, {"method": "r²SCAN+rVV10, roughly, in the small cell", "above_the_lowest_eV": 0.62, "net_spin_μB": 1, "structure": "One N lies 1.95 Å from the sheet's middle plane, with 1 Se at 1.83 Å and 2 In at 2.16 Å. Of the host's atoms, these have drawn apart: In–Se from 2.64 to 3.34 Å and In–Se from 2.64 to 3.41 Å."}], "run_times": ["r²SCAN+rVV10 single point in our DFT code (36 atoms): 12 s on 4 vCPUs (AMD EPYC).", "r²SCAN+rVV10 rough relaxations of the search, up to eight in turn, in our DFT code, 20 runs (37 atoms): 83 to 1,174 s each on 4 vCPUs (AMD EPYC 9755).", "relaxations with a learned potential, and not DFT (37 atoms): 3 s on one shared H100.", "relaxations with the learned potential PET-MAD, and not DFT (37 atoms): 100 s on 16 vCPUs (AMD EPYC).", "r²SCAN+rVV10 single point in our DFT code, 4 runs (144 to 145 atoms): 93 to 189 s each on 16 vCPUs (AMD EPYC, Intel Xeon 6975P-C).", "r²SCAN+rVV10 relaxation in our DFT code, in which at least one calculation stopped for want of memory, 10 runs (145 atoms): 231 to 1,095 s each on 16 vCPUs (AMD EPYC 9755, AMD EPYC 9845, Intel Xeon 6975P-C, Intel Xeon Platinum 8488C).", "r²SCAN+rVV10 relaxation in our DFT code, 10 runs (145 atoms): 21 to 35 s each on one H100.", "r²SCAN+rVV10 relaxation in our DFT code, 5 runs (145 atoms): 313 to 474 s each on 16 vCPUs (AMD EPYC 9755, Intel Xeon 6975P-C).", "HSE06 single point in our DFT code (144 atoms): 19 s on one H100.", "HSE06 relaxation in our DFT code, 10 runs (145 atoms): 19 to 82 s each on one H100.", "HSE06 search for a lower electronic state in our DFT code, 3 runs (145 atoms): 73 to 86 s each on one H100.", "r²SCAN+rVV10 search for a lower electronic state in our DFT code, in which at least one calculation stopped for want of memory, 3 runs (145 atoms): 341 to 419 s each on 16 vCPUs (AMD EPYC 9755).", "r²SCAN+rVV10 search for a lower electronic state in our DFT code, 3 runs (145 atoms): 19 to 23 s each on one H100.", "screened hybrid single point in our DFT code (144 atoms): 60 s on one H200.", "screened hybrid single point with a search for a lower electronic state in our DFT code, 3 runs (145 atoms): 100 to 244 s each on one H100.", "rev-vdW-DF2 single point in our DFT code (144 atoms): 96 s on 16 vCPUs (AMD EPYC).", "rev-vdW-DF2 relaxation with a search for a lower electronic state in our DFT code, 3 runs (145 atoms): 326 to 955 s each on 16 vCPUs (AMD EPYC 9755, Intel Xeon 6975P-C, Intel Xeon Platinum 8488C).", "r²SCAN+rVV10 spin–orbit single point in our DFT code (144 atoms): 19 s on one H200.", "r²SCAN+rVV10 spin–orbit single point with a search for a lower electronic state in our DFT code, 3 runs (145 atoms): 22 to 66 s each on one H100.", "r²SCAN+rVV10 search for a lower electronic state in our DFT code (145 atoms): 918 s on 16 vCPUs (Intel Xeon 6975P-C).", "r²SCAN+rVV10 single point in our DFT code, in which at least one calculation stopped for want of memory (145 atoms): 273 s on 16 vCPUs (AMD EPYC 9755).", "r²SCAN+rVV10 single point in our DFT code (145 atoms): 18 s on one H100."]}